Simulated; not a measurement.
{"formula": "La2Rh4IrB4", "space_group": "Fmmm", "property": "orbital make-up of the electronic states", "method": {"name": "r²SCAN, with Löwdin's projections of the states", "program": "our DFT code", "known_error": "In our tests on 61 crystals, our DFT code and VASP agreed within 0.05 eV on a centre and 1 point on a share nine times in ten, but another choice of orbitals often changes a share by 10 to 60% of itself, and typically moves a centre by 0.1 eV, or by 0.3 for an early metal's d and 0.7 for a metal's p."}, "notes": ["Our DFT code projects the states on free atoms' orbitals, made orthogonal by Löwdin's method, and our own script averages over energy, so counts and shares are approximate.", "A shell's centre is the mean energy of the middle 80% of its filled states, over all its element's atoms, and its marks are the means around their 10% and 90% points. Its count includes its share of the bonds, so a formally empty shell has one too.", "Energies are from the Fermi level, and states are counted down to −12 eV, or −17 for La 5d and B 2p. A shell may have gaps between its marks, so its centre is a mean and needn't be a level. Weight in a distant band can pull a mark far out, and the centre too.", "Densities of states are of both spins, and are converged to about 5%, except beside narrow peaks and in dips. Those at the Fermi level are averaged over about 0.1 eV, so beside a steep edge they take in its tail.", "The rest of the states lies in shells that aren't named, such as most elements' outer s, or in no orbital, as between the atoms. Most metals' empty p shells aren't projected on, so their neighbours' counts and shares take in part of that weight.", "The d shell of La is wide enough to take in part of the neighbours' states, so its weight in the filled states and at the Fermi level can be too high.", "The f shell of La is empty in the free atom, so its count is mixed in from other states, and its weight in the filled states and at the Fermi level depends much on the projection.", "These states are calculated without spin–orbit coupling, which would split Ir 5d."], "structure": {"cell": {"a": 5.524, "b": 10.036, "c": 11.33}, "sites": [["La", "8i", 0, 0, 0.3569], ["Rh", "8e", 0.25, 0.25, 0], ["Rh", "8f", 0.25, 0.25, 0.25], ["Ir", "4a", 0, 0, 0], ["B", "16m", 0, 0.1617, 0.1294]], "relaxed_in": "r²SCAN", "starting_structure": "a calculated one from the Open Quantum Materials Database"}, "values": {"filled_shells": {"La 5d": {"electrons_per_atom": 2.0, "centre_eV": -3.45, "lower_mark_eV": -7.7, "upper_mark_eV": -0.7}, "La 4f": {"electrons_per_atom": 0.2, "centre_eV": -2.59, "lower_mark_eV": -5.7, "upper_mark_eV": -0.5}, "Rh 4d": {"electrons_per_atom": 8.1, "centre_eV": -3.82, "lower_mark_eV": -6.6, "upper_mark_eV": -1.9}, "Ir 5d": {"electrons_per_atom": 7.8, "centre_eV": -3.89, "lower_mark_eV": -6.7, "upper_mark_eV": -2.0}, "B 2p": {"electrons_per_atom": 2.4, "centre_eV": -4.38, "lower_mark_eV": -6.7, "upper_mark_eV": -1.3}}, "states_at_the_fermi_level_per_eV_per_atom": 0.34, "mean_states_per_eV_per_atom_in_ranges_from_the_fermi_level": {"−1.5 to 0 eV": 0.28, "−0.3 to 0 eV": 0.22, "0 to 0.3 eV": 0.43, "0 to 1.5 eV": 0.67}, "shares_at_the_fermi_level_percent": {"La 5d": 30, "Rh 4d": 29, "B 2p": 17, "Ir 5d": 11, "La 4f": 6, "the rest": 7}, "states_at_the_fermi_level_per_eV_per_atom_of_its_element": {"La 5d": 0.56, "La 4f": 0.1, "Rh 4d": 0.27, "Ir 5d": 0.39, "B 2p": 0.16}}, "ground_state": {"method": "r²SCAN", "program": "our DFT code", "energy_above_hull_meV_per_atom": 0, "magnetic_order": "none"}, "notes_on_the_results": {"notes": ["Within 1.5 eV of the Fermi level the density of states, per eV and atom and averaged over about 0.1 eV, is highest (0.81) at +1.35 eV. Within 1.5 eV of the Fermi level it is lowest (0.12) at −0.50 eV."]}, "run_times": {"this_property": ["Our DFT code, r²SCAN single point with density of states (11 atoms, 8×8×8 k-mesh, 15×15×15 k-mesh for the density of states): 38 s on 16 vCPUs (AMD EPYC)."]}}